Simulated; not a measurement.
{"formula": "MgTiO3", "space_group": "R-3", "property": "the electronic and static permittivities, Born charges and optical vibrations at Γ", "method": {"name": "the dielectric response, starting from the crystal as relaxed in B3LYP", "program": "our DFT code", "run_in": "B3LYP", "as_run": ["Our DFT code calculated the response to a field and the vibrations at Γ by perturbation theory in B3LYP, for the relaxed crystal. The force constants come from a coarser k-mesh than usual, and are corrected by the change that r²SCAN shows between the two."], "by_quantity": ["birefringence: B3LYP, of the electrons alone, at long wavelengths; in size", "refractive index: B3LYP, of the electrons alone, at long wavelengths"], "in_general": "Perturbation theory gives the electronic permittivity and, except in most magnets, the Born charges. Where it can't take the ground state's functional, another stands in. Harmonic vibrations give the ions' part. Against measurements, r²SCAN's electronic permittivity was typically 5% off (HSE06's 2%), at worst 31% high or 66% low, and the top frequency 3%. Across 120 crystals, r²SCAN's static permittivity was typically 4% off below 20, and 21% above. Our DFT code gives the electrons' response and force constants. A repeat uses VASP. Our own scripts take slopes where runs give only forces or Berry phases, impose symmetry and sum rules, find the modes, and apply Gonze and Lee's formulas."}, "notes": ["Our DFT code calculated the response to a field and the vibrations at Γ by perturbation theory in B3LYP, for the relaxed crystal. The force constants come from a coarser k-mesh than usual, and are corrected by the change that r²SCAN shows between the two."], "structure": {"cell": {"a": 5.074, "c": 13.994}, "sites": [["Mg", "6c", 0, 0, 0.1452], ["Ti", "6c", 0, 0, 0.3562], ["O", "18f", 0.0162, 0.3714, 0.9203]], "relaxed_in": "B3LYP", "starting_structure": "a measured one from the Crystallography Open Database"}, "values": {"electronic_permittivity": 4.11, "static_permittivity": 19.1, "refractive_index": 2.028, "birefringence": 0.246, "lowest_optical_vibration_at_Γ_in_cm⁻¹": 219, "highest_vibration_at_Γ_without_the_longitudinal_shift_in_cm⁻¹": 716, "highest_vibration_at_Γ_with_the_longitudinal_shift_in_cm⁻¹": 817}, "notes_on_the_results": {"notes": ["Electronic permittivity ε∞, with the ions held: 4.44 in the plane of a and b and 3.46 along c, with a mean of 4.11. Well below the gap and above the vibrations, the mean gives a refractive index of 2.028, and the birefringence is 0.246, with the lower index for a field along c.", "Born charges in e, as means over directions: Mg +2.41 (principal values +2.28, +2.28 and +2.68), Ti +4.65 (principal values +2.98, +5.49 and +5.49), O −2.36 (principal values −3.59, −2.15 and −1.33).", "Static permittivity, with the ions free and the cell held: 22.5 in the plane of a and b and 12.4 along c, with a mean of 19.1. Of the 15.0 that the ions add to the mean, 5.37 comes from the vibration at 310 cm⁻¹ (kinetic energy 55% Mg and 36% O), 3.92 from that at 258 cm⁻¹ (44% O, 33% Ti and 23% Mg) and 2.34 from that at 299 cm⁻¹ (50% O and 50% Mg). The polar vibrations' mean frequency, weighted by what each adds and taken over inverse squares, is 311 cm⁻¹.", "Optical vibrations at Γ, without the longitudinal shift, run from 219 to 716 cm⁻¹, and number 27. The lowest one's kinetic energy is 72% Ti and 26% Mg, and the highest one's 98% O. With the field that a long polar wave brings, the highest frequency in any direction is 817 cm⁻¹, and that vibration's kinetic energy is 66% O and 28% Ti."]}, "run_times": {"this_calculation": ["Our DFT code, B3LYP DFPT Γ-point phonons with their ground state (10 atoms, 4×4×4 k-mesh): 8.5 min on 16 vCPUs (Intel Xeon).", "Our DFT code, r²SCAN DFPT Γ-point phonons with their ground state, 2 runs (10 atoms): 87 s (98 k-points) and 2.6 min (4×4×4 k-mesh) on 16 vCPUs (Intel Xeon).", "Our DFT code, B3LYP single point (10 atoms, 3×3×3 k-mesh): 15 s on 16 vCPUs (Intel Xeon).", "Our DFT code, B3LYP DFPT permittivity and Born charges with their ground state (10 atoms, 3×3×3 k-mesh): 2.2 min on 16 vCPUs (Intel Xeon).", "Together these used 4.0 vCPU-hours."]}}